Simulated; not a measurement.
{"formula": "C6H2PO2F5", "space_group": "P2_1", "property": "point defect", "of": {"defect": "O vacancy", "site": ["O", "2a", 0.2561, 0.1721, 0.0327]}, "method": {"name": "r²SCAN+rVV10 supercell at one k-point, searched from several starting structures in PBEsol, corrected for its size, and set against HSE06's band edges", "program": "VASP 6.6.1, with our DFT code for the band edges and the permittivity, and pydefect 0.10.1 for the correction", "known_error": "Seven anion vacancies' levels were 0.6 eV from measured ones on average; formation energies were 0.5 eV off for Schottky and Frenkel pairs, nearly all in halides, and a like calculation of neutral oxygen vacancies was 0.8 eV off."}, "notes": ["The remaining notes are on the crystal's structure and ground state.", "In a crystal of molecules, the gap in r²SCAN+rVV10 was typically 35 to 45% narrower than by G₀W₀ in our tests."], "caution": "Some of these results are doubtful; see the notes after them.", "structure": {"cell": {"a": 5.934, "b": 5.814, "c": 10.704, "beta": 93.9}, "sites": [["C", "2a", 0.0971, 0, 0.3838], ["C", "2a", 0.1105, 0.1921, 0.7899], ["C", "2a", 0.1014, 0.6468, 0.2688], ["C", "2a", 0.116, 0.5479, 0.671], ["C", "2a", 0.216, 0.3946, 0.7565], ["C", "2a", 0.2062, 0.7979, 0.3543], ["H", "2a", 0.1, 0.2289, 0.0557], ["H", "2a", 0.472, 0.0007, 0.8872], ["P", "2a", 0.2457, 0.0184, 0.9137], ["O", "2a", 0.1363, 0.7888, 0.9229], ["O", "2a", 0.2561, 0.1721, 0.0327], ["F", "2a", 0.1966, 0.1471, 0.4644], ["F", "2a", 0.2199, 0.7426, 0.643], ["F", "2a", 0.214, 0.455, 0.244], ["F", "2a", 0.42, 0.4458, 0.8088], ["F", "2a", 0.4102, 0.7513, 0.4072]], "relaxed_in": "r²SCAN+rVV10", "starting_structure": "a calculated one from the Materials Cloud three-dimensional crystals database, as copied in the data set Massive Atomic Diversity"}, "values": {"host_band_gap_eV": 5.04, "stable_charges": [1, 0], "transition_levels": [{"charges": "+1/0", "above_valence_band_eV": 0.51, "below_conduction_band_eV": 4.53}], "formation_energy_with_fermi_level_at_valence_band_top_eV": {"+2": 1.32, "+1": 1.08, "0": 1.59}, "formation_energy_with_fermi_level_in_mid_gap_eV": 1.59, "growth_for_these_energies": {"favours_the_defect": "most", "chemical_potentials_from_elements_at_0_K_eV": {"O": -2.08}, "in_equilibrium_with": ["the phases into which the crystal would decompose, in its place", "elemental C", "solid CO₂ from the Materials Project"]}, "unpaired_electrons": {"+1": 1, "0": 0}, "capture_of_a_carrier": {"charge_before": 1, "captures": "electron", "zero_phonon_line_eV": 4.53, "relaxation_energy_eV": 2.25, "mean_phonon_energy_meV": null, "huang_rhys_factor": null, "classical_barrier_to_nonradiative_capture_eV": null, "emission_peak_if_radiative_eV": 2.28, "emission_width_at_300_K_eV": 0.97}}, "ground_state": {"method": "r²SCAN+rVV10", "program": "our DFT code", "energy_above_hull_meV_per_atom": 462, "magnetic_order": "none"}, "notes_on_the_results": {"notes": ["Charges from +2 to −2 were calculated, in a supercell of 128 atoms whose images lie 11.9 Å apart. There, at one mean-value k-point, away from Γ, VASP relaxed nine defect structures with PBEsol, and then, with r²SCAN+rVV10, the best at each charge that the defect held. A relaxation stops, often at its first step in the second functional, once it is predicted to gain under 4 meV more in the first or 8 meV in the second, and that gain is counted. One that runs out of steps may have up to 50 meV left. The size correction (after Kumagai and Oba) uses a static permittivity of 2.8 to 3.5 by axis. Of two sites it is on the one that is lowest at a charge of 0, by 0.07 eV in PBEsol. Its other charges were started only there, and on another site its levels may differ.", "Aligned by the mean electrostatic potential, HSE06's valence-band top lies 0.55 eV below r²SCAN+rVV10's, and its conduction-band bottom 0.34 eV above r²SCAN+rVV10's, whose gap is 4.15 eV with the supercell's settings. Unless it is said below, a deep level stays put while those edges move, so its depth changes by that edge's shift.", "At a charge of 0, one H atom nearby moves 1.2 Å, into the empty site, and then has 1 P at 1.40 Å. At a charge of +1, with one unpaired electron and 66% of the atoms' spin on one P and one O, its nearest H (at first 1.03 Å away) moves about 0.65 Å outwards.", "At a charge of +2 it or the atoms near it can rearrange, but the best such structure that was found misses being stable by 0.23 eV where it comes nearest: its nearest H (at first 1.03 Å away) moves about 0.75 Å outwards.", "These energies put the crystal 462 meV per atom above its competing phases of other formulas, so it is taken as level with them, which narrows the chemical potentials' range or fixes them.", "At a charge of +1 the defect can capture an electron from the conduction-band bottom, which frees 4.53 eV. The atoms then rearrange, by 5.0 amu^½ Å in mass-weighted distance, and give 2.25 eV to phonons, so the emission peaks at 2.28 eV. Of that relaxation, 0.16 eV is the correction for the cell's size, mostly for the ions' polarisation beyond it. The motion and its forces are only those within the cell. An atom moves by 1.5 Å or more, so that distance is too long if a like site lies nearer. By the forces that set off that motion, the phonons' mean energy is 64 meV, and so the Huang–Rhys factor is 35. That makes the band 0.89 eV wide at half its height in the cold, and 0.97 eV at 300 K. The two states' parabolas cross 0.58 eV up, which is the classical barrier to capture without light. Any error in HSE06's gap passes into these energies. One pair of parabolas doesn't describe so long a move, so the phonons' energy, the Huang–Rhys factor and the barrier can't be trusted. The electron is taken from its band's edge, though by this method it first traps itself in this crystal, by 0.84 eV, which would lower the zero-phonon line by as much. In our tests in GaN, this method's emission peaks were 0.15 to 0.9 eV too low.", "F₂, H₂ and O₂ are taken as no richer than at 1000 K and 1 bar, and all else is at 0 K. No growth is in equilibrium with so unstable a crystal. Its own atoms' chemical potentials are on average 0.46 eV higher than those that are used, and one element's may be many times that, which would shift the formation energies, but not the levels.", "The size correction reaches 1.8 eV, so the energy at a charge of +2 is less sure. The level (+1/0) lies inside r²SCAN's own valence band, and would leave the gap if it moved with that edge to HSE06's. By this method, the last hole at a charge of +1 is bound hardly more deeply, if at all, than one that traps itself in the perfect crystal, which gains 0.43 eV with its self-interaction avoided. So it may belong or pass to the host, and that charge may not be stable. Only the nearest neighbours are listed, so longer bonds may be left out. HSE06 often makes so wide a gap too narrow, by a few tenths of an eV or, in the widest, by over 2 eV, so levels may lie further from one edge or both than is given, and one just inside the true gap may be missed. The edges' error also passes into the formation energies of charged states, and of those with a shallow or localised carrier."]}, "run_times": {"this_property": ["Our DFT code, r²SCAN single point (32 atoms, 36 k-points): 25 s on 4 vCPUs (AMD EPYC).", "Our DFT code, r²SCAN single point (32 atoms, 120 k-points): 19 s on 16 vCPUs (AMD EPYC).", "Our DFT code, r²SCAN single point with band energies, 3 runs (32 atoms): from 14 s (36 k-points, bands at 28 k-points) to 31 s (36 k-points, bands at 85 k-points) on 16 vCPUs, summing to 60 s.", "Our DFT code, HSE06 single point with band energies (32 atoms, 18 k-points, bands at 3 k-points): 2.2 min on 16 vCPUs (Intel Xeon).", "Our DFT code, r²SCAN DFPT Γ-point phonons, permittivity and Born charges with their ground state (32 atoms, 36 k-points, further k-points of its own for the field's response): 2.4 min on 16 vCPUs (Intel Xeon).", "pydefect, finite-size charge corrections, 10 runs: 2 to 3 s each on 4 vCPUs, summing to 26 s.", "Its runs, timed or not, include those on the perfect crystal, and any on an element, but not those behind its hull of competing phases."]}}